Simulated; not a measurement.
{"formula": "Sc2FePdC", "space_group": "P4/mmm", "property": "magnetic ground state among collinear orders", "method": {"name": "r²SCAN", "program": "dft", "known_error": "On metals of V to Ni other than oxides and halides in our tests, it told rightly whether a magnet has a net moment or is an antiferromagnet in 82 of 96, made strong magnets' net moments 14% too large on average, and gave moments to 13 of 22 that have no magnetic order. Its competing phases and elements may have used any of our builds. Put on one zero, their energies agreed within 0.13 meV per atom in nine of ten, but about one magnetic run in fifty ended in another state."}, "notes": ["The moments are spins alone, and a site's is that within a sphere whose radius is about 0.4 of its atom's shortest bond.", "r²SCAN puts the magnetic metals Cr, Fe and Co too low in energy beside many of their compounds, so one that has been made can seem unstable, most of all where that element is among its competing phases.", "Plain r²SCAN's moments in the antiferromagnetic metals that we tested were about right where the measured ones are large, but 1 to 2 μB too high where those are about 2 μB or less. Plain r²SCAN also gives moments, small or large, to many metals that have no magnetic order."], "caution": "Some of these results are doubtful; see the notes after them.", "values": {"magnetic_order": "antiferromagnetic", "kind_of_order_is_decided_in_this_method": true, "net_moment_μB_per_formula_unit": 0.0, "site_moments_μB": {"Fe": [1.9, -1.9], "Pd": [0.05, -0.05]}, "list_of_orders": [{"order": "the ground state's order (spins opposed in all of the Fe–Fe pairs at 3.65 Å and none at 4.56 Å)", "energy_meV_per_magnetic_atom": -361}, {"order": "spins opposed in all of the Fe–Fe pairs at 3.65 Å and all at 4.56 Å", "energy_meV_per_magnetic_atom": -345}, {"order": "spins opposed in half of the Fe–Fe pairs at 3.65 Å and all at 4.56 Å", "energy_meV_per_magnetic_atom": -239}, {"order": "spins opposed in none of the Fe–Fe pairs at 3.65 Å and all at 4.56 Å (1.4 μB on Fe)", "energy_meV_per_magnetic_atom": -167}, {"order": "parallel spins", "energy_meV_per_magnetic_atom": 0}]}, "structure": {"cell": {"a": 4.561, "c": 3.651}, "sites": [["Sc", "2e", 0, 0.5, 0.5], ["Fe", "1a", 0, 0, 0], ["Pd", "1c", 0.5, 0.5, 0], ["C", "1b", 0, 0, 0.5]], "relaxed_in": "r²SCAN", "starting_structure": "a calculated one from the Alexandria database"}, "ground_state": {"method": "r²SCAN", "program": "dft", "energy_above_hull_meV_per_atom": 50}, "notes_on_the_results": {"notes": ["By their coarse meshes of k-points, the list's energies can be several meV off.", "Spins are opposed in all of the Fe–Fe pairs at 3.65 Å and in none at 4.56 Å. The spins form alternating (001) layers, 3.7 Å apart.", "This is the lowest state found from 23 collinear starts. The list's distances and energies, per Fe, are from rougher runs with fewer k-points, on one structure close to the final one. With the two compared states relaxed and with the full k-points, this state lies 186 meV per Fe below parallel spins. The list leaves out further states, from +169 up."]}}